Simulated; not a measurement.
{"title": "B(CH₃)₃(g) → B(CH₃)₂* + CH₃*, at two neighbouring atoms of a step's edge (bare C and bare C) on otherwise H-covered 4H-SiC(0001) with bilayer steps", "sort": "dissociative adsorption", "process": "epitaxy on 4H-SiC from the vapour, or its doping, pretreatment or contamination", "equation": "B(CH₃)₃(g) → B(CH₃)₂* + CH₃*", "surface": "H-covered 4H-SiC(0001) with bilayer steps: the face that ends in Si, with a strip of the top bilayer, four zigzag chains wide, that runs along ⟨11-20⟩ and repeats every eight. The slab is two atomic layers thinner between the strips. The site is at the edge that ends in atoms with one dangling bond each. At the other edge, a top atom of Si is bonded to the lower terrace, and one of C bears two H. The terraces are far narrower than an off-axis wafer's, and only one of the polytype's two sorts of bilayer is on top. Each dangling bond bears H, except at the reacting site. The site is two neighbouring atoms of a step's edge (C and C), which are bare. What it costs to uncover a site isn't counted. In the equation, * marks a group on the surface.", "molecules": ["trimethylborane"], "series": [{"series": "dissociative adsorption, as the face changes (reaction: B(CH₃)₃(g) → B(CH₃)₂* + CH₃*; crystal: 4H-SiC; cover of the other sites: H)", "what_changes": "the face", "here": "(0001) with bilayer steps, at two neighbouring atoms of a step's edge (bare C and bare C)"}, {"series": "dissociative adsorption, as the reaction changes (crystal: 4H-SiC; face: (0001) with bilayer steps; cover of the other sites: H; at two neighbouring atoms of a step's edge (bare C and bare C))", "what_changes": "the reaction", "here": "B(CH₃)₃(g) → B(CH₃)₂* + CH₃*"}, {"series": "dissociative adsorption, as the site changes (reaction: B(CH₃)₃(g) → B(CH₃)₂* + CH₃*; crystal: 4H-SiC; face: (0001) with bilayer steps; cover of the other sites: H)", "what_changes": "the site", "here": "at two neighbouring atoms of a step's edge (bare C and bare C)"}], "method": {"slab": "The slab has 6 atomic layers, and was built at the bulk's r²SCAN+rVV10 lattice constants. Its lowest two layers are held, as is the underside's ending of H. The top's reconstruction and cover were chosen, and weren't tested against others. For this record DFT relaxed all but the 96 held atoms of the slab's 222 (Si₈₀C₈₀H₆₂), in a periodic cell of 12.30 by 21.30 Å at 90° (2.62 nm²) that is 25 Å high.", "dft": "Plane-wave PAW DFT in our DFT code, with a cutoff of 510 eV (around which the plane waves fade out), the single k-point (0.25, 0.25), Gaussian smearing of 0.02 eV and a dipole correction. Each gas is one molecule in a box, at the same cutoff. Structures were converged on r²SCAN+rVV10's own forces, to 0.03 eV/Å unless a doubt says otherwise, by our optimiser, in which a learned potential only chooses the next point. Each energy is then a single point with a search for lower electronic states, magnetic ones included. The values in HSE06-D3(BJ), rev-vdW-DF2, RPBE and ωB97M-V are such single points on r²SCAN+rVV10's structures, and not those methods' own minima or saddles. RPBE has no dispersion term, so can put a state that dispersion binds, as it does a large adsorbed molecule, far too high.", "search": "Paths were searched with the potential PET-MAD (PET-MAD-S 1.6, learned from r²SCAN without spin), with D3(BJ) added. From 2 choices of reacting atoms it relaxed 298 poses with the bonds half made, tried to climb from 18 of them to saddles, and drove the bonds from 30 other starts, and found 4 paths, repeats included. One of the lowest paths was then tried in DFT. A path, or another reaction altogether, may exist.", "warnings": "The optimiser's points go through the program's interface for dynamics, which can warn of a trajectory's energy whenever the search jumps to an unrelated structure. A real change of electronic state at a given structure shows against its single point, and is then listed as a doubt."}, "known_errors": ["This sort of step missed our check against measurements. Against 3 measured activation energies of hydrides' and HCl's sticking on Si(001) and Ge(001), with zero-point terms added and the lowest of our mechanisms for each, r²SCAN+rVV10 was off by 0.33 eV on average (98% of their mean size), and too low in each. On the same structures the error was 0.26 eV (77%) in HSE06-D3(BJ), 0.21 eV (62%) in rev-vdW-DF2, 0.19 eV (57%) in RPBE. An apparent activation energy of sticking is only a rough measure of the saddle's energy from the gas.", "In 94 random steps of this kind, a second search with two to four times the tries found a path more than 0.1 eV lower, or one with no barrier, in 6, where barriers averaged 1.0 eV. Six slower ones hadn't ended, and neither search can find a mechanism that wasn't among its routes.", "On our structures, mostly of non-metals, VASP's single points repeated 133 of r²SCAN+rVV10's barriers to 0.008 eV on average (1% of their mean size), and 159 reaction energies to 0.012 eV (1%). A finer k-mesh moved such values by under 0.01 eV on average (under 1%), and by 0.17 eV at most.", "Energies are electronic ones, extrapolated to no smearing, with no zero-point, thermal or entropy terms and no spin–orbit coupling. They hold for this slab and coverage, and the slab's size wasn't varied for this case."], "reacting_bonds": {"where_the_product's_search_began": "B(CH₃)₂ goes to a surface C atom and CH₃ to the other", "bonds_to_form": ["B223–C30", "C224–C31"], "bonds_to_break": ["B223–C224"]}, "outcome": "No path for this step was found, so the barrier is unknown. One search ended thus: “It reacted in another way first.” The product is the lowest that a separate search with the potential found, relaxed by DFT.", "values": [{"quantity": "barrier", "definition": "No path was found.", "eV": null}, {"quantity": "adsorption energy", "definition": "The energy of the adsorbed complex less that of the reactants apart. It's negative where the gas binds, before it reacts. Only places near the reacting sites were searched.", "eV": {"r²SCAN+rVV10": -0.34, "HSE06-D3(BJ)": -0.42, "rev-vdW-DF2": -0.34, "RPBE": 0.2, "ωB97M-V": -0.42}, "agreement": "The slab's 4 methods with dispersion agree on the sign, and span 0.08 eV, or 24% of r²SCAN+rVV10's value. RPBE, without dispersion, has the opposite sign to r²SCAN+rVV10."}, {"quantity": "reaction energy", "definition": "The energy of the surface after the step less that of the reactants apart. It's negative where the step releases energy.", "eV": {"r²SCAN+rVV10": -2.36, "HSE06-D3(BJ)": -2.79, "rev-vdW-DF2": -2.56, "RPBE": -1.17, "ωB97M-V": -2.97}, "agreement": "The slab's 4 methods with dispersion agree on the sign, and span 0.61 eV, or 26% of r²SCAN+rVV10's value. RPBE, without dispersion, has the same sign as r²SCAN+rVV10."}], "states": {"about": "All of these are r²SCAN+rVV10's, unless a key names another method. An atom's number is its place in the cell, and a bonded neighbour is any atom within about 1.3 times the sum of the covalent radii, which at a saddle can be a mere contact. Energies count from the surface before the step, with any arriving gas far away. Stiff vibrations are the harmonic ones above 1300 cm⁻¹, of the atoms around the reacting bonds alone. Bader's charges are left out where their basins were doubtful, and on a slab with covalent bonds between like atoms, where their signs can mislead. Löwdin's are on another scale, and are too positive by the electrons that their orbitals miss, as their mean shows. Atoms' moments are Hirshfeld's. A slab's gap and edges are those of the whole thin slab at its k-points, surface states and underside included, so they aren't the material's own. Those points omit Γ, so they can overstate even the slab's gap, and serve only to compare states. Where a molecule has no bound empty level, its LUMO is a state of its box. The dipole is the whole cell's, and is positive where its positive end is on top.", "in_order": [{"state": "the surface before the step", "is": "a minimum", "bonded_neighbours_Å": {"C30": "Si15 1.84, Si14 1.85, Si46 1.85", "C31": "Si15 1.84, Si16 1.85, Si47 1.85"}, "loewdin_charges_e": {"C30": -0.78, "C31": -0.78, "mean of all atoms": 0.04}, "moments_muB": {"cell": 2.0, "C31": 0.61, "C30": 0.61, "Si15": 0.11}, "gap_eV": {"r²SCAN+rVV10": 1.62, "HSE06-D3(BJ)": 2.3}, "band_edges_from_the_vacuum_eV": {"r²SCAN+rVV10": {"highest_filled": -5.94, "lowest_empty": -4.33}, "HSE06-D3(BJ)": {"highest_filled": -6.32, "lowest_empty": -4.02}}, "dipole_e_Å": -2.42}, {"state": "the arriving gas", "is": "a molecule of BC₃H₉", "lengths_Å": {"B223–C224": 1.57}, "stiff_vibrations_per_cm": [1317, 1442, 1470, 2993, 3061, 3101], "bonded_neighbours_Å": {"B223": "C232 1.57, C228 1.57, C224 1.57", "C224": "H226 1.09, H227 1.09, H225 1.10, B223 1.57"}, "loewdin_charges_e": {"B223": 0.45, "C224": -0.63, "mean of all atoms": 0.03}, "homo_lumo_gap_eV": {"r²SCAN+rVV10": 6.68, "HSE06-D3(BJ)": 7.56}}, {"state": "the adsorbed complex", "is": "a minimum off the path, the lowest that was found with the gas whole, which may lie at another site", "energy_eV": -0.34, "lengths_Å": {"B223–C224": 1.57, "H227–C31": 2.56, "H227–Si16": 3.21}, "stiff_vibrations_per_cm": [1304, 1429, 1459, 2952, 3043, 3091], "bonded_neighbours_Å": {"Si16": "H208 1.49, C31 1.85, C32 1.87, C28 1.90", "C31": "Si15 1.84, Si16 1.85, Si47 1.85", "B223": "C232 1.57, C224 1.57, C228 1.57", "C224": "H226 1.09, H225 1.09, H227 1.10, B223 1.57", "H227": "C224 1.10"}, "loewdin_charges_e": {"Si16": 0.98, "C31": -0.78, "B223": 0.43, "C224": -0.61, "H227": 0.2, "mean of all atoms": 0.04}, "moments_muB": {"cell": 2.0, "C30": 0.6, "C31": 0.59}, "gap_eV": {"r²SCAN+rVV10": 1.61, "HSE06-D3(BJ)": 2.29}, "dipole_e_Å": -2.4}, {"state": "the surface after the step", "is": "a minimum", "energy_eV": -2.36, "lengths_Å": {"B223–C30": 1.62, "C224–C31": 1.56, "B223–C224": 3.13}, "stiff_vibrations_per_cm": [1401, 1481, 1499, 3014, 3086, 3112], "bonded_neighbours_Å": {"C30": "B223 1.62, Si14 1.91, Si15 1.91, Si46 1.98", "C31": "C224 1.56, Si16 1.88, Si15 1.88, Si47 1.91", "B223": "C232 1.58, C228 1.60, C30 1.62", "C224": "H225 1.09, H227 1.09, H226 1.09, C31 1.56"}, "loewdin_charges_e": {"C30": -0.81, "C31": -0.73, "B223": 0.31, "C224": -0.43, "mean of all atoms": 0.04}, "gap_eV": {"r²SCAN+rVV10": 3.32, "HSE06-D3(BJ)": 3.94}, "band_edges_from_the_vacuum_eV": {"r²SCAN+rVV10": {"highest_filled": -5.88, "lowest_empty": -2.56}, "HSE06-D3(BJ)": {"highest_filled": -6.26, "lowest_empty": -2.32}}, "dipole_e_Å": -2.28}]}, "structures": {"about": "Positions in Å of the reacting groups and the atoms that hold them, with the vacuum along +z. The slab is periodic in its plane, so two bonded atoms may be printed a cell apart. The minima and saddles are r²SCAN+rVV10's.", "the surface before the step": "Si14 3.06 8.78 12.76; Si15 6.15 8.79 12.77; Si16 9.24 8.78 12.76; C30 4.61 9.50 12.06; C31 7.69 9.50 12.06; Si46 4.61 9.75 10.23; Si47 7.69 9.75 10.23", "the surface after the step": "Si14 3.06 8.71 12.78; Si15 6.17 8.67 12.78; Si16 9.23 8.71 12.75; C30 4.62 9.70 12.32; C31 7.69 9.63 12.20; Si46 4.61 9.79 10.34; Si47 7.69 9.77 10.30; B223 4.59 10.80 13.51; C224 7.70 10.87 13.14; H225 6.88 11.55 12.97; H226 7.64 10.53 14.19; H227 8.61 11.46 13.06; C228 4.65 10.32 15.03; H229 5.54 10.76 15.49; H230 3.81 10.78 15.56; H231 4.65 9.26 15.26; C232 4.42 12.37 13.51; H233 5.02 12.79 14.32; H234 4.60 12.94 12.61; H235 3.38 12.56 13.80"}, "run_times": ["relaxations with the learned potential PET-MAD and D3(BJ) (222 atoms): 36 s on 8 vCPUs (Intel Xeon).", "r²SCAN+rVV10 relaxation in our DFT code, with the learned potential PET-MAD choosing the steps, 12 runs (222 to 235 atoms): 98 to 1,778 s each on 16 vCPUs (AMD EPYC, Intel Xeon).", "r²SCAN+rVV10 single point in our DFT code, with a search for lower electronic states, 12 runs (222 to 235 atoms): 333 to 711 s each on 16 vCPUs (AMD EPYC, Intel Xeon).", "search for the step's paths with the learned potential PET-MAD and D3(BJ), 2 runs (235 atoms): 15,255 to 15,551 s each on 16 vCPUs (AMD EPYC).", "r²SCAN+rVV10 relaxation of a molecule in our DFT code, with the learned potential PET-MAD choosing the steps (13 atoms): 23 s on 8 vCPUs (AMD EPYC).", "r²SCAN+rVV10 single point of a molecule in our DFT code, with a search for lower electronic states (13 atoms): 23 s on 8 vCPUs (AMD EPYC).", "r²SCAN+rVV10 search for saddles and their ends in our DFT code, with the learned potential PET-MAD choosing the steps, 2 runs (235 atoms): 7,657 to 10,154 s each on 16 vCPUs (AMD EPYC, Intel Xeon).", "search for the lowest product with the learned potential PET-MAD and D3(BJ) (235 atoms): 520 s on 16 vCPUs (AMD EPYC).", "rev-vdW-DF2 single point of a molecule in our DFT code, with a search for lower electronic states (13 atoms): 14 s on 8 vCPUs (AMD EPYC).", "RPBE single point of a molecule in our DFT code, with a search for lower electronic states (13 atoms): 8 s on 8 vCPUs (AMD EPYC).", "HSE06-D3(BJ) single point of a molecule in our DFT code, with a search for lower electronic states (13 atoms): 18 s on 8 vCPUs (AMD EPYC).", "ωB97M-V single point of a molecule in our DFT code, with a search for lower electronic states (13 atoms): 80 s on 8 vCPUs (AMD EPYC).", "rev-vdW-DF2 single point in our DFT code, with a search for lower electronic states, 4 runs (222 to 235 atoms): 119 to 787 s each on 16 vCPUs (AMD EPYC, Intel Xeon).", "RPBE single point in our DFT code, with a search for lower electronic states, 4 runs (222 to 235 atoms): 89 to 462 s each on 16 vCPUs (AMD EPYC, Intel Xeon).", "HSE06-D3(BJ) single point in our DFT code, with a search for lower electronic states, 3 runs (222 to 235 atoms): 25 to 28 s each on one H200.", "ωB97M-V single point in our DFT code, with a search for lower electronic states, 3 runs (222 to 235 atoms): 83 to 109 s each on one H200.", "r²SCAN+rVV10 force constants by finite differences in our DFT code, 4 runs (222 to 235 atoms): 1,375 to 4,683 s each on 16 vCPUs (AMD EPYC, Intel Xeon).", "r²SCAN+rVV10 force constants by finite differences in our DFT code (13 atoms): 209 s on 8 vCPUs (AMD EPYC).", "HSE06-D3(BJ) single point in our DFT code, with a search for lower electronic states (235 atoms): 1,081 s on 16 vCPUs (AMD EPYC).", "a run of our DFT code that needed more memory (235 atoms): 3,226 s on 16 vCPUs (Intel Xeon Platinum 8488C).", "ωB97M-V single point in our DFT code, with a search for lower electronic states (235 atoms): 3,410 s on 32 vCPUs (Intel Xeon)."]}